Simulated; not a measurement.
{"formula": "Zn3Ga4", "space_group": "R-3", "property": "electric field gradients and quadrupole couplings", "method": {"name": "r²SCAN", "program": "dft", "known_error": "In our tests on 74 crystals, 83 quadrupole couplings of various elements lay typically 10% from the measured ones, and within 25% four times in five, though small ones can be far off."}, "notes": ["The gradients are for atoms at rest. Vzz is the tensor's principal value of largest size. A coupling is the size of eQVzz/h, for the isotope's tabulated quadrupole moment Q (Stone, IAEA, INDC(NDS)-0833, 2021). A site's number counts its element's sites in the structure's order."], "caution": "Some of these results are doubtful; see the notes after them.", "structure": {"cell": {"a": 11.808, "c": 5.832}, "sites": [["Zn", "18f", 0.0403, 0.2396, 0.313], ["Ga", "3a", 0, 0, 0], ["Ga", "3b", 0, 0, 0.5], ["Ga", "18f", 0.0395, 0.2327, 0.8077]], "relaxed_in": "r²SCAN", "starting_structure": "a calculated one from the Alexandria database"}, "values": {"sites": {"Zn": {"Vzz_1e21_V_per_m2": 2.65, "asymmetry": 0.62, "isotope": "67Zn", "quadrupole_coupling_size_MHz": 7.82, "highest_NQR_line_MHz": 2.2}, "Ga1": {"Vzz_1e21_V_per_m2": 1.92, "asymmetry": 0.0, "Vzz_axis": "along c (towards a neighbouring Ga)", "isotope": "69Ga", "quadrupole_coupling_size_MHz": 7.92, "highest_NQR_line_MHz": 3.96}, "Ga2": {"Vzz_1e21_V_per_m2": 1.31, "asymmetry": 0.0, "Vzz_axis": "along c (towards a neighbouring Ga)", "isotope": "69Ga", "quadrupole_coupling_size_MHz": 5.41, "highest_NQR_line_MHz": 2.71}, "Ga3": {"Vzz_1e21_V_per_m2": 4.4, "asymmetry": 0.6, "Vzz_axis": "at 69° to its shortest bond (to Zn)", "isotope": "69Ga", "quadrupole_coupling_size_MHz": 18.2, "highest_NQR_line_MHz": 9.63}}}, "ground_state": {"method": "r²SCAN", "program": "dft", "energy_above_hull_meV_per_atom": 151, "magnetic_order": "none"}, "notes_on_the_results": {"notes": ["At Ga1, a coarser mesh of k-points changes the gradient by 5%.", "At Ga2, a coarser mesh of k-points changes the gradient by 7%.", "By Löwdin's projections, Ga1's p orbital along the axis of Vzz holds 0.64 electrons, and the two across it 0.70 each on average; Ga2's p orbital along the axis of Vzz holds 0.62 electrons, and the two across it 0.79 each on average; Ga3's p orbital along the axis of Vzz holds 0.73 electrons, and the two across it 0.85 each on average. These counts move charge from anions to cations, so they compare only between sites with like neighbours, and to about 0.03 electron. In our tests an imbalance of under 0.2 electron followed the gradient poorly.", "At Zn, a coarser mesh of k-points may change the gradient by up to a quarter, or by 0.04 × 10²¹ V/m² where it is small.", "The remaining notes are on the crystal's structure and ground state.", "Started from a learned potential's guess instead, DFT relaxes the crystal into another form, with space group R-3 and 17.11 Å³ per atom, which is 42 meV per atom lower, and which the energy above the hull doesn't count."]}, "run_times": {"this_property": ["r²SCAN single point with electric field gradients, 2 runs (14 atoms): 8 s (490 k-points) and 43 s (864 k-points) on 16 vCPUs.", "r²SCAN single point (14 atoms, 490 k-points): 29 s on 16 vCPUs (Intel Xeon).", "Together these used 21 vCPU-minutes."]}}